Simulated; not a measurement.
{"formula": "FeTeSe", "space_group": "Pmn2_1", "property": "orbital make-up of the electronic states", "method": {"name": "r²SCAN, with Löwdin's projections of the states", "program": "our DFT code", "known_error": "In our tests on 61 crystals, our DFT code and VASP agreed within 0.05 eV on a centre and 1 point on a share nine times in ten, but another choice of orbitals often changes a share by 10 to 60% of itself, and typically moves a centre by 0.1 eV, or by 0.3 for an early metal's d and 0.7 for a metal's p."}, "notes": ["Our DFT code projects the states on free atoms' orbitals, made orthogonal by Löwdin's method, and our own script averages over energy, so counts and shares are approximate.", "A shell's centre is the mean energy of the middle 80% of its filled states, over all its element's atoms, and its marks are the means around their 10% and 90% points. Its count includes its share of the bonds, so a formally empty shell has one too.", "Energies are from the Fermi level, and states are counted down to −12 eV, or −17 for Te 5s, Te 5p and Se 4p. A shell may have gaps between its marks, so its centre is a mean and needn't be a level. Weight in a distant band can pull a mark far out, and the centre too.", "Densities of states are of both spins, and are converged to about 5%, except beside narrow peaks and in dips. Those at the Fermi level are averaged over about 0.1 eV, so beside a steep edge they take in its tail.", "The rest of the states lies in shells that aren't named, such as most elements' outer s, or in no orbital, as between the atoms. Most metals' empty p shells aren't projected on, so their neighbours' counts and shares take in part of that weight.", "These states are calculated without spin–orbit coupling, which would split Se 4p and Te 5p.", "The remaining notes are on the crystal's structure and ground state.", "Without a U, r²SCAN can turn an insulating sulfide or selenide with moments into a metal, as r²SCAN did GaV₄S₈ in our tests, though most such metals had no gap in HSE06 either.", "r²SCAN can give a metal moments that are too large, or that the real one lacks, and can choose the wrong order."], "structure": {"cell": {"a": 3.887, "b": 6.415, "c": 5.379}, "sites": [["Fe", "2a", 0, 0.2335, 0], ["Te", "2a", 0, 0.6256, 0.1841], ["Se", "2a", 0, 0.8793, 0.7942]], "relaxed_in": "r²SCAN", "starting_structure": "a calculated one from the Open Quantum Materials Database"}, "values": {"filled_shells": {"Fe 3d": {"electrons_per_atom": 6.5, "centre_eV": -3.17, "lower_mark_eV": -4.9, "upper_mark_eV": -0.7}, "Te 5s": {"electrons_per_atom": 1.9, "centre_eV": -11.75, "lower_mark_eV": -13.9, "upper_mark_eV": -8.0}, "Te 5p": {"electrons_per_atom": 4.3, "centre_eV": -3.57, "lower_mark_eV": -6.3, "upper_mark_eV": -0.9}, "Se 4p": {"electrons_per_atom": 4.6, "centre_eV": -3.82, "lower_mark_eV": -6.0, "upper_mark_eV": -1.4}}, "states_at_the_fermi_level_per_eV_per_atom": 0.29, "mean_states_per_eV_per_atom_in_ranges_from_the_fermi_level": {"−1.5 to 0 eV": 0.64, "−0.3 to 0 eV": 0.45, "0 to 0.3 eV": 0.23, "0 to 1.5 eV": 0.69}, "shares_at_the_fermi_level_percent": {"Fe 3d": 53, "Te 5p": 28, "Se 4p": 14, "Te 5s": 1, "the rest": 5}, "states_at_the_fermi_level_per_eV_per_atom_of_its_element": {"Fe 3d": 0.46, "Te 5s": 0.006, "Te 5p": 0.24, "Se 4p": 0.12}}, "ground_state": {"method": "r²SCAN", "program": "our DFT code", "energy_above_hull_meV_per_atom": 111, "magnetic_order": "antiferromagnetic"}, "notes_on_the_results": {"notes": ["Within 1.5 eV of the Fermi level the density of states, per eV and atom and averaged over about 0.1 eV, is highest (1.34) at +0.80 eV. It stays above half of that from +0.53 to +1.33 eV. Within 1.5 eV of the Fermi level it is lowest (0.23) at +0.15 eV."]}, "run_times": {"this_property": ["Our DFT code, r²SCAN single point with density of states (6 atoms, 378 k-points, 2,040-point k-mesh for the density of states, spin-polarised): 2.3 min on 16 vCPUs (Intel Xeon)."]}}